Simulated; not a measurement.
{"formula": "ZrTi3Nb3", "space_group": "P2_1/m", "property": "magnetic ordering temperature, exchange couplings and magnons", "method": {"name": "r²SCAN linear response, with a classical Monte Carlo", "program": "The DFT code and UppASD 6.0.2"}, "notes": ["The spins are turned slightly, with all the electrons free to relax, and the energy is mapped on E = −Σ J e·e over pairs of unit vectors, so a positive J favours parallel spins.", "The response is on a k-mesh of 378 points, with 152 empty bands and a smearing of 0.1 eV.", "The Curie–Weiss temperature is much rougher than an ordering temperature, and can have the wrong sign where couplings compete.", "A coupling's neighbours are the number of such pairs that an atom of its first site has, on average.", "An element's sites are numbered as they come in the structure."], "caution": "Some of these results are doubtful; see the notes after them.", "structure": {"cell": {"a": 7.281, "b": 4.765, "c": 8.127, "beta": 114.04}, "sites": [["Zr", "2e", 0.1434, 0.25, 0.4767], ["Ti", "2e", 0.286, 0.25, 0.191], ["Ti", "2e", 0.4257, 0.25, 0.9], ["Ti", "2e", 0.8615, 0.25, 0.0394], ["Nb", "2e", 0.5739, 0.25, 0.597], ["Nb", "2e", 0.6882, 0.25, 0.2837], ["Nb", "2e", 0.9745, 0.25, 0.7609]], "relaxed_in": "r²SCAN", "starting_structure": "a calculated one from the Alexandria database"}, "values": {"neel_temperature_K": 70, "mean_field_temperature_K": 146, "curie_weiss_temperature_K": -54, "model_keeps_the_order": true, "magnon_bandwidth_meV": 125, "fastest_magnon_speed_km_per_s": 39, "slowest_magnon_speed_km_per_s": 7.4, "mean_spins_with_what_they_induce_μB": {"Ti3": 0.84}, "chief_couplings": [{"pair": "Ti3–Ti3", "distance_Å": 3.35, "neighbours": 2, "spins": "opposed", "J_meV": -10.8}, {"pair": "Ti3–Ti3", "distance_Å": 4.76, "neighbours": 2, "spins": "parallel", "J_meV": 6.1}, {"pair": "Ti3–Ti3", "distance_Å": 5.57, "neighbours": 2, "spins": "opposed", "J_meV": -3.0}, {"pair": "Ti3–Ti3", "distance_Å": 7.28, "neighbours": 2, "spins": "parallel", "J_meV": -1.1}, {"pair": "Ti3–Ti3", "distance_Å": 7.31, "neighbours": 2, "spins": "opposed", "J_meV": 1.4}, {"pair": "Ti3–Ti3", "distance_Å": 7.52, "neighbours": 2, "spins": "opposed", "J_meV": 1.0}]}, "ground_state": {"method": "r²SCAN", "program": "dft", "energy_above_hull_meV_per_atom": 84, "magnetic_order": "antiferromagnetic"}, "notes_on_the_results": {"notes": ["With all its spins parallel, the crystal lies 6.5 meV per spin above this order in r²SCAN, which is far less than in the model. So its spins don't follow the model, and none of these values can be relied on.", "In this calculation it is a metal. The moments on Ti1 (0.14 μB) and Ti2 (0.23 μB) count as induced, and not as spins.", "All of one atom's couplings add up to: Ti3 +37.6 meV. In such a sum each counts as positive where it favours this order. The model fades them out between 7 and 14 Å, and each sum is of the faded ones, though the chief couplings are given whole. In the model, parallel spins lie 26 meV per spin above this order, with the structure held.", "In the model this order is stable against every small turn, so no spiral, canting or other order lies lower.", "In one direction its order has next to no stiffness, since its layers or chains are hardly coupled or since couplings cancel, and a lone layer or chain of such spins never quite orders. So the Monte Carlo's figure is only an estimate: the temperature at which the order spreads across the finite sample that was simulated, or across one of its layers. Whether and where the real crystal orders would depend on its anisotropy and on quantum fluctuations, which are left out.", "The magnons are from linear spin-wave theory without anisotropy. The higher magnons would be broadened by the electrons' spin flips. The model holds these small moments at a fixed size, so its magnons may be far off.", "Moments this small change their size as they turn, which the model leaves out, so the temperatures may be wrong by a factor of two or more.", "The remaining notes are on the crystal's structure and ground state.", "DFT often gives a metal weak moments that the real one lacks, so this one's may not be real."]}, "run_times": {"this_property": ["r²SCAN single point (14 atoms, 60 k-points, spin-polarised, light settings): 47 s on 4 vCPUs (Intel Xeon).", "r²SCAN single point with exchange couplings (14 atoms, 378 k-points, spin-polarised): 42 min on 16 vCPUs (AMD EPYC).", "UppASD, classical Heisenberg Monte Carlo temperature scan with the model's ground state and spin waves (2 spins and 86 couplings per cell, supercells of some thousands of spins): 49 s on 16 vCPUs (AMD EPYC).", "Together these used 12 vCPU-hours."]}}